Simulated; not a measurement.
{"material": "amorphous Si₀.₈Mg₀.₂O₁.₈ on InGaP₂", "family": "amorphous insulators on silicon, germanium and other cubic channels", "design": {"channel": "InGaP2", "host": "Si", "guest": "Mg", "share": 0.2, "nitrogen": 0}, "what": "one cell of amorphous Si₀.₈Mg₀.₂O₁.₈", "formula": "Mg8O72Si32", "method": "Quenched from the melt with the learned potential PET-MAD, which also gave the vibrations, and relaxed with its cell in r²SCAN (our DFT code). The gap with vibrations is from one snapshot, so its difference from the gap at rest is noisy. A gap is at Γ. It passes over one filled level for every 20 anions, and up to as many empty ones that are spread over fewer than ten atoms. The optical permittivity is from r²SCAN in VASP.", "check_against_measurements": {"summary": "This method failed its check, against internal photoemission from one group on 12 channels and photoemission from seven groups on silicon. Between channels, a change in the insulator's conduction edge over the channel's valence edge was 0.68 eV off (root mean square), where 0.5 was allowed and predicting no change gives 0.70. A change of insulator was 0.69 eV off for electrons, against 0.64, and 0.87 for holes, against 0.92. Without silica, both were about twice as far off as predicting no change. Against internal photoemission, the conduction edges of insulators other than silica lay 0.5 eV too low on silicon, on average, and 0.5 eV too high on germanium. Barriers for holes were 0.7 eV too high on average, and Al₂O₃'s and HfO₂'s on silicon 0.9 to 2.3 eV too high. Nine of the alloy channels weren't compared, SiGe among them. The channel's gap, which the barrier for electrons subtracts, is unchecked, as are the density, the permittivity and the bonds.", "properties": {}}, "caveats": ["By our own rule, a cell is partly crystallised if its cations' strongest Bragg peak is over half a perfect crystal's. Glassy ones have 0.15 to 0.4 of it, and some lie between.", "The hybrid's gaps of these glasses can miss those of real films by about 2 eV either way. Silica's is 9.9 eV against a measured 8.9 (Afanas'ev and Stesmans, 2000)."], "quench_ps": 13.8, "partly_crystallised": false, "density_g_cm3": 2.093, "optical_permittivity_zz": 2.063, "gap_ev": {"r2scan": 5.092, "hse06": 6.123, "dielectric_dependent_pbe0": 9.221, "dielectric_dependent_pbe0_with_vibrations": 8.743}, "cations": {"Mg": {"anions_around": 4.375, "median_bond_angstrom": 2.009}, "Si": {"anions_around": 4.031, "median_bond_angstrom": 1.627}}, "largest_force_left_ev_angstrom": 0.024, "structure_from_learned_potential": {"lattice_angstrom": [[12.14, 0.0, 0.0], [0.0, 12.14, 0.0], [0.0, 0.0, 12.14]], "sites_fractional": [["O", 0.8828, 0.3228, 0.7756], ["O", 0.4183, 0.8862, 0.9918], ["O", 0.4368, 0.4498, 0.8484], ["Si", 0.8251, 0.9742, 0.3526], ["Si", 0.3697, 0.5451, 0.9196], ["O", 0.9053, 0.4687, 0.9387], ["O", 0.0005, 0.2045, 0.1638], ["Si", 0.393, 0.8056, 0.2824], ["Si", 0.8594, 0.4518, 0.0627], ["O", 0.2285, 0.2563, 0.2953], ["Mg", 0.7296, 0.8387, 0.5426], ["O", 0.3553, 0.9085, 0.2047], ["O", 0.0691, 0.4482, 0.8071], ["Si", 0.5332, 0.1419, 0.4215], ["Si", 0.5107, 0.9837, 0.6052], ["Si", 0.6609, 0.8774, 0.778], ["Si", 0.8397, 0.6992, 0.775], ["O", 0.7044, 0.2261, 0.6866], ["Si", 0.6487, 0.5368, 0.8083], ["O", 0.7272, 0.2228, 0.9025], ["O", 0.2984, 0.2918, 0.7962], ["O", 0.5109, 0.2879, 0.7418], ["Si", 0.0313, 0.6718, 0.634], ["Si", 0.2051, 0.6485, 0.4877], ["O", 0.1262, 0.6045, 0.1891], ["O", 0.8873, 0.103, 0.0488], ["O", 0.4073, 0.6756, 0.9108], ["Mg", 0.8542, 0.786, 0.2099], ["O", 0.5604, 0.8071, 0.8334], ["O", 0.451, 0.2525, 0.9566], ["O", 0.5567, 0.5821, 0.1515], ["O", 0.105, 0.5865, 0.5531], ["O", 0.6703, 0.6907, 0.5311], ["O", 0.4633, 0.7122, 0.5855], ["O", 0.9118, 0.0668, 0.2953], ["Si", 0.3642, 0.2151, 0.0586], ["Si", 0.6235, 0.5143, 0.0545], ["O", 0.5949, 0.5563, 0.9313], ["O", 0.7182, 0.7244, 0.1976], ["O", 0.0891, 0.6227, 0.9499], ["O", 0.5714, 0.758, 0.0434], ["Si", 0.7507, 0.2936, 0.7921], ["O", 0.1466, 0.7101, 0.381], ["O", 0.911, 0.6339, 0.6828], ["O", 0.4096, 0.2816, 0.1738], ["O", 0.5151, 0.7636, 0.2612], ["Si", 0.4875, 0.7791, 0.9432], ["Si", 0.4274, 0.9614, 0.1036], ["O", 0.2385, 0.2361, 0.0449], ["O", 0.3777, 0.8289, 0.4119], ["Si", 0.3902, 0.4749, 0.4659], ["O", 0.9536, 0.4818, 0.1509], ["O", 0.3385, 0.4099, 0.5658], ["O", 0.0084, 0.7784, 0.564], ["O", 0.3887, 0.0848, 0.0776], ["Mg", 0.6187, 0.2572, 0.0197], ["Si", 0.3752, 0.7996, 0.5434], ["O", 0.7683, 0.9788, 0.4699], ["Mg", 0.1594, 0.1919, 0.172], ["O", 0.9483, 0.6921, 0.0879], ["O", 0.5475, 0.9676, 0.1595], ["Si", 0.6391, 0.0533, 0.2052], ["O", 0.2547, 0.7455, 0.5653], ["O", 0.5246, 0.0198, 0.4773], ["O", 0.0, 0.2778, 0.9485], ["O", 0.3978, 0.9128, 0.6116], ["O", 0.1077, 0.664, 0.745], ["O", 0.9194, 0.7452, 0.8738], ["O", 0.8891, 0.8581, 0.3486], ["O", 0.5116, 0.5288, 0.4911], ["Si", 0.9672, 0.3779, 0.8625], ["Si", 0.355, 0.2784, 0.3038], ["Si", 0.992, 0.6033, 0.1857], ["Si", 0.5748, 0.2098, 0.6555], ["O", 0.0772, 0.8387, 0.9965], ["O", 0.6663, 0.1262, 0.097], ["Mg", 0.4397, 0.4508, 0.1615], ["Si", 0.5654, 0.6252, 0.5727], ["O", 0.7039, 0.9702, 0.8563], ["Mg", 0.7469, 0.0725, 0.9627], ["O", 0.8331, 0.3211, 0.0802], ["Si", 0.9304, 0.2331, 0.0533], ["O", 0.094, 0.0284, 0.1404], ["O", 0.3122, 0.706, 0.2408], ["O", 0.3529, 0.5067, 0.042], ["Mg", 0.2722, 0.4134, 0.7045], ["Si", 0.4192, 0.3152, 0.8357], ["O", 0.6884, 0.4104, 0.8052], ["Si", 0.1278, 0.5693, 0.8353], ["O", 0.6154, 0.9094, 0.6504], ["O", 0.7537, 0.5264, 0.0773], ["O", 0.1271, 0.822, 0.207], ["O", 0.5829, 0.5708, 0.698], ["O", 0.5798, 0.394, 0.0808], ["O", 0.7563, 0.6124, 0.824], ["O", 0.2574, 0.5383, 0.8337], ["Si", 0.007, 0.726, 0.9707], ["O", 0.607, 0.1323, 0.3102], ["O", 0.9359, 0.9198, 0.139], ["O", 0.3009, 0.574, 0.4364], ["Si", 0.0676, 0.8972, 0.1163], ["Si", 0.9566, 0.0621, 0.1688], ["Mg", 0.9867, 0.7561, 0.4106], ["O", 0.5166, 0.0913, 0.6817], ["O", 0.5697, 0.225, 0.5216], ["O", 0.4158, 0.1865, 0.3781], ["Si", 0.5955, 0.7141, 0.1675], ["O", 0.7359, 0.9726, 0.2481], ["O", 0.7671, 0.8031, 0.7277], ["O", 0.3977, 0.4051, 0.3437], ["O", 0.9409, 0.6572, 0.2919], ["Si", 0.1817, 0.7079, 0.2501]]}, "structure_after_r2scan": {"lattice_angstrom": [[12.752, -0.201, -0.038], [-0.201, 12.195, -0.092], [-0.038, -0.092, 11.456]], "sites_fractional": [["O", 0.8861, 0.3221, 0.7673], ["O", 0.4338, 0.875, 0.9802], ["O", 0.4176, 0.4463, 0.8347], ["Si", 0.8186, 0.9886, 0.3639], ["Si", 0.3672, 0.5416, 0.9194], ["O", 0.9029, 0.4661, 0.9437], ["O", 0.0058, 0.2069, 0.1755], ["Si", 0.391, 0.8003, 0.281], ["Si", 0.8575, 0.4522, 0.0749], ["O", 0.2293, 0.2489, 0.2953], ["Mg", 0.7245, 0.8425, 0.5225], ["O", 0.3719, 0.9091, 0.2043], ["O", 0.0663, 0.4468, 0.8126], ["Si", 0.5235, 0.1386, 0.4151], ["Si", 0.5152, 0.981, 0.609], ["Si", 0.6681, 0.8709, 0.7704], ["Si", 0.8398, 0.7019, 0.7615], ["O", 0.7073, 0.2255, 0.6757], ["Si", 0.6582, 0.5348, 0.7972], ["O", 0.7329, 0.2316, 0.9003], ["O", 0.3092, 0.273, 0.776], ["O", 0.5226, 0.2923, 0.7407], ["Si", 0.0342, 0.6757, 0.6351], ["Si", 0.2059, 0.6534, 0.4923], ["O", 0.1124, 0.6195, 0.1943], ["O", 0.886, 0.1071, 0.0575], ["O", 0.4156, 0.6662, 0.8992], ["Mg", 0.8431, 0.7888, 0.2234], ["O", 0.5749, 0.7935, 0.8256], ["O", 0.4507, 0.25, 0.9489], ["O", 0.567, 0.5708, 0.1591], ["O", 0.103, 0.5925, 0.5494], ["O", 0.6537, 0.6986, 0.5124], ["O", 0.4628, 0.7094, 0.5993], ["O", 0.915, 0.0701, 0.312], ["Si", 0.3692, 0.1992, 0.0509], ["Si", 0.6282, 0.5019, 0.0569], ["O", 0.6009, 0.5385, 0.9247], ["O", 0.7068, 0.7339, 0.217], ["O", 0.0772, 0.623, 0.9611], ["O", 0.5736, 0.7428, 0.0423], ["Si", 0.7588, 0.2977, 0.7822], ["O", 0.1531, 0.7291, 0.3905], ["O", 0.9124, 0.6379, 0.668], ["O", 0.4051, 0.2745, 0.1694], ["O", 0.5013, 0.7462, 0.2612], ["Si", 0.4976, 0.7672, 0.935], ["Si", 0.4436, 0.9537, 0.0965], ["O", 0.2483, 0.202, 0.0326], ["O", 0.3771, 0.8218, 0.4188], ["Si", 0.3782, 0.4836, 0.461], ["O", 0.9425, 0.4956, 0.1705], ["O", 0.3314, 0.4209, 0.568], ["O", 0.0277, 0.792, 0.5794], ["O", 0.4133, 0.0769, 0.0674], ["Mg", 0.6101, 0.2481, 0.0074], ["Si", 0.3788, 0.7947, 0.558], ["O", 0.7542, 0.0012, 0.4797], ["Mg", 0.1592, 0.1885, 0.1632], ["O", 0.9384, 0.6985, 0.0913], ["O", 0.56, 0.9541, 0.1528], ["Si", 0.641, 0.0506, 0.1982], ["O", 0.2638, 0.7387, 0.5844], ["O", 0.5147, 0.0177, 0.4736], ["O", 0.9963, 0.2806, 0.954], ["O", 0.4074, 0.9093, 0.6282], ["O", 0.1036, 0.6619, 0.7535], ["O", 0.918, 0.7471, 0.8662], ["O", 0.8667, 0.8661, 0.3761], ["O", 0.496, 0.5387, 0.4763], ["Si", 0.9645, 0.3782, 0.8639], ["Si", 0.3499, 0.2736, 0.3031], ["Si", 0.9849, 0.6185, 0.1975], ["Si", 0.5818, 0.2092, 0.654], ["O", 0.0677, 0.8414, 0.9931], ["O", 0.6646, 0.1232, 0.0854], ["Mg", 0.4485, 0.441, 0.166], ["Si", 0.5584, 0.6293, 0.5639], ["O", 0.7109, 0.964, 0.8549], ["Mg", 0.7542, 0.0788, 0.9556], ["O", 0.8417, 0.3217, 0.0994], ["Si", 0.9314, 0.2369, 0.0662], ["O", 0.0856, 0.034, 0.1401], ["O", 0.2993, 0.7161, 0.2285], ["O", 0.3623, 0.5049, 0.0496], ["Mg", 0.2718, 0.4091, 0.7145], ["Si", 0.4205, 0.3099, 0.8229], ["O", 0.7059, 0.4152, 0.7841], ["Si", 0.1243, 0.5674, 0.8453], ["O", 0.6167, 0.9073, 0.6426], ["O", 0.7522, 0.5171, 0.0828], ["O", 0.1242, 0.8364, 0.2132], ["O", 0.5888, 0.5654, 0.686], ["O", 0.5822, 0.3826, 0.0837], ["O", 0.7572, 0.6184, 0.8171], ["O", 0.2475, 0.537, 0.8477], ["Si", 0.9998, 0.7267, 0.9692], ["O", 0.5952, 0.1294, 0.3004], ["O", 0.9358, 0.9212, 0.1513], ["O", 0.2907, 0.5776, 0.4289], ["Si", 0.0596, 0.9026, 0.1183], ["Si", 0.9573, 0.0653, 0.1782], ["Mg", 0.9945, 0.7912, 0.4196], ["O", 0.5301, 0.09, 0.6897], ["O", 0.5666, 0.2247, 0.5151], ["O", 0.4109, 0.1836, 0.3773], ["Si", 0.5931, 0.7056, 0.1755], ["O", 0.7419, 0.9872, 0.2456], ["O", 0.7697, 0.8028, 0.7117], ["O", 0.3883, 0.404, 0.3389], ["O", 0.9415, 0.6807, 0.3077], ["Si", 0.1771, 0.7222, 0.2514]]}, "run_times": ["r²SCAN and HSE06 on the channel's crystal in our DFT code (8 atoms): 85 s on 16 vCPUs (Intel Xeon).", "melt, quench and vibrations of the glass with PET-MAD, 6 runs (112 atoms): 4,597 to 8,632 s each on 4 vCPUs (AMD EPYC).", "r²SCAN relaxation of the glass in our DFT code, 6 runs (112 atoms): 106 to 1,488 s each on 16 vCPUs (AMD EPYC, Intel Xeon).", "levels of the glass in our DFT code, once with HSE06 and twice with dielectric-dependent PBE0, 6 runs (112 atoms): 199 to 477 s each on 16 vCPUs (AMD EPYC, Intel Xeon).", "melt and quench of the insulator on the channel with PET-MAD, 10 runs (254 atoms): 724 to 1,937 s each on 16 vCPUs (AMD EPYC, Intel Xeon).", "r²SCAN relaxation of the stack in our DFT code, 10 runs (254 atoms): 180 to 504 s each on 16 vCPUs (AMD EPYC)."]}